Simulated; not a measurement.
{"reaction": "GaMe2(CF3) → GaMe2 + CF3", "what": "Loss of CF3 from dimethyl(trifluoromethyl)gallium as a radical, in the gas", "ligands": {"Me": "methyl", "CF3": "trifluoromethyl"}, "about": "Each species is calculated as one uncharged molecule in vacuum, in its lowest form found, whatever its form in a real solid, liquid or vapour. Molecules are chosen to fill series, and some have never been made.", "series": ["Loss of CF3 from MMe2(CF3) as a radical, in the gas", "Loss of X from GaMe2X as a radical, in the gas", "Loss of CF3 from Ga(CF3)Z2 as a radical, in the gas"], "method": {"program": "The DFT code, in Gaussian basis sets, with all electrons and scalar relativity (X2C).", "structures": "Shapes, conformers and spins were searched with the learned potential OrbMol-v2. The lowest few of each spin were then relaxed in PBE0-D3(BJ), which also gave the harmonic vibrations. That used x2c-TZVPPall on C and H, and the energies' basis on other atoms.", "energies": "Single points on those structures, each with a search for lower electronic states, in x2c-TZVPPall (quadruple zeta from K on) with added diffuse functions, and with no counterpoise correction. Open shells are unrestricted, and so is a singlet where that lowers it. Each species has the spin that is lowest in ωB97M-V, which is the main method. ωB97M(2) is a double hybrid.", "CCSD(T)": "On restricted Hartree–Fock orbitals, in x2c-TZVPPall, plus MP2's change on going to x2c-QZVPPall with added diffuse functions. Hf to Hg instead have cc-pwCVTZ-PP and cc-pwCVQZ-PP, with core potentials. The valence is correlated, with any shells just under it, and the rest is frozen. It isn't extrapolated to a complete basis.", "thermal_terms": "An ideal gas at 1 bar, of rigid rotors with PBE0-D3(BJ)'s unscaled harmonic vibrations. The entropy of modes under about 100 cm⁻¹ is damped by Grimme's formula. Only one conformer counts, so entropies and free energies of floppy molecules are rough. All the methods share these terms, and the spin–orbit shift.", "charges_and_bond_orders": "Intrinsic charges and spin populations come from the DFT code's own form of intrinsic atomic orbitals, and bond orders are Wiberg–Mayer indices in similar orbitals.", "spin_orbit_coupling": "Only degenerate radicals' first-order lowering is counted, from their PBE0 orbitals, or for a free atom from the DFT code's built-in PBE atom."}, "check_against_measurements": "This reaction counts as unchecked, as the check had too few cases like it. On 36 measured main-group bond enthalpies (nearly all to H, halogens or alkyls, and none of them to Ga or In), ωB97M-V is off by a mean of 10 kJ/mol (3.1%), and passes the marks that were set beforehand.", "check_of_the_search": "Of 139 random reactions that were searched again, with 2.5 times the effort and other random starts, 0 of 263 species and 2 of 32 saddles came out over 4 kJ/mol lower. The largest fall in a barrier was 41 kJ/mol (13%). The reaction enthalpies moved by a mean of 0.1 kJ/mol (0.04%). That leaves out 1 whose repeat hadn't ended.", "products_less_reactants": {"enthalpy_at_298_K_kJ_per_mol": {"ωB97M-V": 325.1, "PBE0-D3(BJ)": 301.8, "r²SCAN-D4": 295.1, "ωB97M(2)": 324.5, "CCSD(T)": 324.1}, "agreement": "The 5 values agree on its sign. They span 30 kJ/mol, or 9% of ωB97M-V's.", "its_parts_kJ_per_mol": {"ωB97M-V electronic energy": 332.0, "spin–orbit shift": 0.0, "PBE0-D3(BJ) zero-point energy": -7.0, "heating to 298 K": 0.0}, "PBE0-D3(BJ)_entropy_at_298_K_J_per_mol_K": 164, "ωB97M-V_Gibbs_energy_at_1_bar_kJ_per_mol": {"298 K": 276, "500 K": 241, "700 K": 207}, "D3(BJ)_dispersion's_part_of_PBE0's_value_kJ_per_mol": 5.3}, "the_broken_bond_in_PBE0-D3(BJ)": {"ligand": "CF3", "distances_Å": {"Ga–C": 2.037}, "bond_order": 0.75, "relaxed_force_constant_N_per_m": 191, "ligand's_intrinsic_charge_e": -0.34, "ligand's_Bader_charge_e": -0.57, "electronic_energy_to_part_the_unrelaxed_fragments_kJ_per_mol": 343, "their_relaxation_afterwards_kJ_per_mol": {"the rest": -5, "the ligand": -29}}, "ceilings_on_the_rate": {"method": "A rough ceiling, as no path was searched: the equilibrium constant, times the rate at which the two products would rejoin if every collision of hard spheres 5 Å across did so, and at most kT/h. A barrier to rejoining, a change of spin or the need to line up makes the real rate lower, perhaps by powers of ten. It's the forward rate alone, in the high-pressure limit, so a small molecule at a reactor's pressure can be far slower, and a surface far faster. The rates aren't checked against measurements, and an error of 10 kJ/mol changes one 8-fold at 300 °C. The methods share their entropies, whose error can be tenfold too, and isn't in the spread.", "200 °C": {"log10_of_the_rate_per_s": {"ωB97M-V": -17.4, "PBE0-D3(BJ)": -14.8, "r²SCAN-D4": -14.1, "ωB97M(2)": -17.3, "CCSD(T)": -17.3}, "spread_across_methods_in_powers_of_ten": 3.3, "in_ωB97M-V": {"set_by": "the products' parting", "ΔH_kJ_per_mol": 323, "log10_of_the_prefactor_of_exp(−ΔH/RT)_per_s": 18.3}}, "300 °C": {"log10_of_the_rate_per_s": {"ωB97M-V": -11.1, "PBE0-D3(BJ)": -9.0, "r²SCAN-D4": -8.4, "ωB97M(2)": -11.1, "CCSD(T)": -11.0}, "spread_across_methods_in_powers_of_ten": 2.7, "in_ωB97M-V": {"set_by": "the products' parting", "ΔH_kJ_per_mol": 321, "log10_of_the_prefactor_of_exp(−ΔH/RT)_per_s": 18.2}}, "400 °C": {"log10_of_the_rate_per_s": {"ωB97M-V": -6.7, "PBE0-D3(BJ)": -4.9, "r²SCAN-D4": -4.4, "ωB97M(2)": -6.7, "CCSD(T)": -6.7}, "spread_across_methods_in_powers_of_ten": 2.3, "in_ωB97M-V": {"set_by": "the products' parting", "ΔH_kJ_per_mol": 320, "log10_of_the_prefactor_of_exp(−ΔH/RT)_per_s": 18.1}}}, "species": [{"species": "GaMe2(CF3)", "name": "dimethyl(trifluoromethyl)gallium", "formula": "C3H6F3Ga", "spin": "singlet", "starts_relaxed": {"by the learned potential": 16, "by DFT, until clearly higher": 2}, "in_PBE0-D3(BJ)": {"bonds_to_the_centre": [{"ligand": "Me", "count": 2, "distances_Å": {"Ga–C": 1.945}, "bond_order": 0.9, "relaxed_force_constant_N_per_m": 242, "ligand's_intrinsic_charge_e": -0.28}, {"ligand": "CF3", "count": 1, "distances_Å": {"Ga–C": 2.037}, "bond_order": 0.75, "relaxed_force_constant_N_per_m": 191, "ligand's_intrinsic_charge_e": -0.34}], "angles_degrees": {"C–Ga–C": [114, 116, 130]}, "centre's_charge_e": {"intrinsic": 0.89, "Bader": 1.34}, "dipole_moment_D": 3.22, "highest_filled_level_eV": -8.05, "orbital_gap_eV": 6.7, "zero_point_energy_kJ_per_mol": 222.3, "entropy_at_298_K_J_per_mol_K": 423, "strongest_harmonic_infrared_bands_[cm⁻¹,km/mol]": [[610, 39], [784, 81], [1066, 228], [1092, 206], [1190, 161]], "atoms_Å": "Ga 0.000 0.000 0.000; C -1.816 -0.676 -0.172; H -1.894 -1.630 0.356; H -2.052 -0.871 -1.220; H -2.554 0.010 0.242; C 0.676 1.495 1.047; H -0.116 2.025 1.576; H 1.198 2.198 0.394; H 1.406 1.132 1.774; F 1.014 -2.178 -1.575; C 1.422 -0.993 -1.069; F 2.536 -1.261 -0.349; F 1.833 -0.256 -2.133"}}, {"species": "GaMe2", "name": "dimethylgallium", "formula": "C2H6Ga", "spin": "doublet", "⟨S²⟩_in_ωB97M-V": 0.752, "starts_relaxed": {"by the learned potential": 16, "by DFT, until clearly higher": 1}, "in_PBE0-D3(BJ)": {"bonds_to_the_centre": [{"ligand": "Me", "count": 2, "distances_Å": {"Ga–C": 1.987}, "bond_order": 0.91, "relaxed_force_constant_N_per_m": 194, "ligand's_intrinsic_charge_e": -0.29}], "angles_degrees": {"C–Ga–C": [119]}, "centre's_charge_e": {"intrinsic": 0.59, "Bader": 0.81}, "centre's_intrinsic_spin_population": 0.76, "dipole_moment_D": 0.6, "highest_filled_level_eV": -4.92, "orbital_gap_eV": 3.0, "zero_point_energy_kJ_per_mol": 183.1, "entropy_at_298_K_J_per_mol_K": 323, "strongest_harmonic_infrared_bands_[cm⁻¹,km/mol]": [[501, 15], [542, 47], [774, 46], [3034, 21], [3117, 23]], "atoms_Å": "Ga 0.000 0.000 0.000; C -1.288 1.513 0.033; H -2.284 1.221 0.361; H -0.901 2.288 0.702; H -1.352 1.936 -0.973; C 1.880 0.365 -0.533; H 2.501 -0.528 -0.547; H 2.306 1.087 0.170; H 1.880 0.819 -1.527"}}, {"species": "CF3", "name": "trifluoromethyl radical", "formula": "CF3", "smiles": "F[C](F)F", "spin": "doublet", "⟨S²⟩_in_ωB97M-V": 0.752}], "run_times": ["search over shapes, conformers and spins, with the learned potential OrbMol-v2, 3 runs (4 to 13 atoms): 13 to 41 s each on 4 vCPUs (AMD EPYC).", "PBE0-D3(BJ) relaxations and vibrations, in the DFT code (13 atoms): 159 s on 8 vCPUs (AMD EPYC).", "single points in four functionals, with PBE0's charges and bond orders, in the DFT code (13 atoms): 71 s on 8 vCPUs (AMD EPYC).", "PBE0-D3(BJ) relaxations and vibrations, in the DFT code, 2 runs (4 to 9 atoms): 25 to 87 s each on 4 vCPUs (AMD EPYC).", "single points in four functionals, with PBE0's charges and bond orders, in the DFT code, 2 runs (4 to 9 atoms): 10 to 61 s each on 4 vCPUs (AMD EPYC).", "CCSD(T) in a triple-zeta basis, and MP2 in a quadruple-zeta one, in the DFT code (13 atoms): 128 s on 16 vCPUs (AMD EPYC).", "CCSD(T) in a triple-zeta basis, and MP2 in a quadruple-zeta one, in the DFT code (9 atoms): 42 s on 8 vCPUs (AMD EPYC).", "CCSD(T) in a triple-zeta basis, and MP2 in a quadruple-zeta one, in the DFT code (4 atoms): 17 s on 4 vCPUs (AMD EPYC).", "PBE0-D3(BJ) single points of the two unrelaxed fragments, in the DFT code (9 atoms): 9 s on 4 vCPUs (AMD EPYC)."]}